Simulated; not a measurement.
{"formula": "BaCuScSeS2", "space_group": "Cmcm", "property": "electric field gradients and quadrupole couplings", "method": {"name": "r²SCAN", "program": "dft", "known_error": "In our tests on 74 crystals, 83 quadrupole couplings of various elements lay typically 10% from the measured ones, and within 25% four times in five, though small ones can be far off."}, "notes": ["The gradients are for atoms at rest. Vzz is the tensor's principal value of largest size. A coupling is the size of eQVzz/h, for the isotope's tabulated quadrupole moment Q (Stone, IAEA, INDC(NDS)-0833, 2021).", "The remaining notes are on the crystal's structure and ground state.", "r²SCAN puts Cu's and Ag's filled d levels too high, so such a compound's gap is typically 0.6 to 1.1 eV too narrow, and can close."], "caution": "Some of these results are doubtful; see the notes after them.", "values": {"sites": {"Ba": {"Vzz_1e21_V_per_m2": -3.78, "asymmetry": 0.16, "isotope": "137Ba", "quadrupole_coupling_size_MHz": 21.6, "highest_NQR_line_MHz": 10.8}, "Cu": {"Vzz_1e21_V_per_m2": -1.61, "asymmetry": 1.0, "isotope": "63Cu", "quadrupole_coupling_size_MHz": 8.57, "highest_NQR_line_MHz": 4.94}, "Sc": {"Vzz_1e21_V_per_m2": 0.98, "asymmetry": 0.19, "isotope": "45Sc", "quadrupole_coupling_size_MHz": 5.19, "highest_NQR_line_MHz": 1.11}, "Se": {"Vzz_1e21_V_per_m2": -4.54, "asymmetry": 0.38}, "S": {"Vzz_1e21_V_per_m2": 3.03, "asymmetry": 0.57, "isotope": "33S", "quadrupole_coupling_size_MHz": 5.08, "highest_NQR_line_MHz": 2.67}}}, "structure": {"cell": {"a": 3.945, "b": 13.688, "c": 10.054}, "sites": [["Ba", "4c", 0, 0.2446, 0.25], ["Cu", "4c", 0, 0.5342, 0.25], ["Sc", "4a", 0, 0, 0], ["Se", "4c", 0, 0.9292, 0.25], ["S", "8f", 0, 0.3768, 0.5571]], "relaxed_in": "r²SCAN", "starting_structure": "a calculated one from the Open Quantum Materials Database"}, "ground_state": {"method": "r²SCAN", "program": "dft", "energy_above_hull_meV_per_atom": 27, "magnetic_order": "none"}, "notes_on_the_results": {"notes": ["By Löwdin's projections, Cu's d orbitals hold 9.77 electrons, and dxy + dx²−y² − (dxz + dyz)/2 − dz² is +0.03, with z along the axis of Vzz. These counts move charge from anions to cations, so they compare only between sites with like neighbours, and to about 0.03 electron. A positive imbalance makes Vzz more positive, but uneven p orbitals, which aren't counted, often outweigh it.", "Where the asymmetry is near 1, Vzz's sign and axis say little."]}, "run_times": {"this_property": ["r²SCAN single point with electric field gradients (12 atoms, 144 k-points): 24 s on 4 vCPUs (AMD EPYC).", "r²SCAN single point (12 atoms, 144 k-points): 21 s on 4 vCPUs (AMD EPYC).", "Together these used 3.0 vCPU-minutes."]}}